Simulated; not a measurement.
{"formula": "BiTa7O19", "space_group": "P6_322", "property": "refractive index and optical absorption", "method": {"name": "r²SCAN with spin–orbit coupling, by independent particles, with the shift that would give HSE06's gap without the coupling, and without excitons, local fields or phonons", "program": "dft", "known_error": "In our tests it missed 15 measured gaps of compounds of Tl, Pb or Bi by 0.4 eV on average, mostly too low, and eight refractive indices were 4% too high."}, "notes": ["Each transition is smeared by 0.1 eV, which limits how well an onset is placed.", "The onsets share the error of HSE06's gap. In our tests on 35 oxides of early transition metals to which it gave over 4 eV, HSE06's gap was always wider than the measured one, mostly an edge of absorption, by 1.0 eV on average.", "The remaining notes are on the crystal's structure and ground state.", "With spin–orbit coupling a gap in r²SCAN is usually too narrow, so it needn't be nearer the real one than the gap without."], "caution": "The crystal's structure or ground state is in some doubt; see the notes after the results.", "structure": {"cell": {"a": 6.237, "c": 20.11}, "sites": [["Bi", "2c", "1/3", "2/3", 0.25], ["Ta", "2d", "1/3", "2/3", 0.75], ["Ta", "12i", 0.0026, 0.3597, 0.9059], ["O", "4f", "1/3", "2/3", 0.1125], ["O", "4f", "1/3", "2/3", 0.5907], ["O", "6g", 0.3968, 0, 0], ["O", "12i", 0.0024, 0.2459, 0.4036], ["O", "12i", 0.0478, 0.4302, 0.8065]], "relaxed_in": "r²SCAN", "starting_structure": "a calculated one from the Materials Project"}, "values": {"refractive_index_at_long_wavelengths": 2.25, "electronic_permittivity": 5.07, "refractive_index_at_589_nm": 2.33, "refractive_index_at_589_nm_by_polarisation": {"across c": 2.32, "along c": 2.36}, "birefringence_at_long_wavelengths": 0.036, "birefringence_at_589_nm": 0.042, "abbe_number": 21, "onset_of_direct_absorption_at_1_per_μm_eV": 4.1, "onset_above_band_gap_eV": 0.01, "onset_of_direct_absorption_at_10_per_μm_eV": 4.21, "direct_absorption_at_589_nm_per_μm": 0, "efficiency_of_an_ideal_solar_cell_0.5_μm_thick_by_direct_absorption_percent": 0.0}, "ground_state": {"method": "r²SCAN", "program": "dft", "energy_above_hull_meV_per_atom": 9, "magnetic_order": "none"}, "notes_on_the_results": {"notes": ["Every transition is moved up by 0.86 eV, which without the coupling would make the least direct gap 4.41 eV, as in HSE06. The coupling narrows r²SCAN's least direct gap by 0.31 eV, to 3.23 eV, which the shift makes 4.10 eV. It narrows r²SCAN's band gap by 0.26 eV, and the same change turns the 4.35 eV in HSE06 into 4.09 eV.", "The polarisations' onsets lie close together: their spread, from where one reaches 1 per μm to where all do, is 0.03 eV.", "Up to 11 eV, the mean ε₂, smoothed by 0.1 eV, has peaks of 8.1 at 6.2 eV and 4.2 at 9.3 eV.", "Without the coupling, by the same functional and shift, absorption would reach 1 per μm at 4.41 eV, which is 0.06 eV above its band gap of 4.35 eV; the index at 589 nm would be 2.31; the Abbe number would be 23.7; a film's efficiency would be 0.0%.", "The remaining notes are on the crystal's structure and ground state.", "The crystal lies 9 meV per atom above another structure of this formula, a measured one (COD 1561859) in space group P-6c2.", "The ground state's band edges weren't searched for again with spin–orbit coupling, so its gap with that may be too wide.", "Without spin–orbit coupling, a wide gap in r²SCAN of an oxide of Bi is typically within about 10% of the measured edge of absorption."]}, "run_times": {"this_property": ["r²SCAN single point (54 atoms, 32 k-points): 39 s on 4 vCPUs (AMD EPYC).", "HSE06 single point with band energies (54 atoms, 9 k-points, bands at 4 k-points): 1.8 min on 16 vCPUs (AMD EPYC).", "r²SCAN+SOC single point with band energies (54 atoms, 32 k-points, with a search for the band edges over many further k-points): 82 s on 16 vCPUs (AMD EPYC).", "r²SCAN+SOC single point with independent-particle optics (54 atoms, 50 k-points, 1,350-point k-mesh for the optics, 880 bands): 45 min on 16 vCPUs (AMD EPYC).", "r²SCAN single point with independent-particle optics, 2 runs (54 atoms, 50 k-points, 440 bands): 1.7 min (k·p interpolation between the k-points) and 7.1 min (1,350-point k-mesh for the optics) on 16 vCPUs (AMD EPYC).", "Together these used 15 vCPU-hours."]}}